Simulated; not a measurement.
{"material": "amorphous Zr₈₉La₁₁ oxide", "family": "amorphous high-κ oxides", "design": {"base": "Zr", "second": "La", "second_percent": 11, "third": null, "third_percent": 0, "fourth": null, "fourth_percent": 0, "nitrogen": 0}, "nominal_atomic_percent": {"La": 3.74, "O": 66.04, "Zr": 30.22}, "method": "One cell of this glass, which learned potentials quenched from the melt and DFT then relaxed. One cell's values scatter about the glass's. Springs kept the hot anions from pairing. So fast a quench leaves more disorder than a real glass has, and the composition may really crystallise or unmix. VASP then calculated the cells in r²SCAN+rVV10 at one k-point, without spin. A cell counts as relaxed if no force is over 0.15 eV/Å. A learned potential proposes how the ions follow a strain or a field, and directions in which it slides are pinned. That can leave one cell's modulus a fifth too high. The moduli are Voigt's averages, an upper bound. Neighbours are counted within 1.32 times the cation's usual distance to its three nearest anions, and their means are over the cations. The mean bond length averages each kind of bond's median. The formation energy is from the elements' crystals and molecules, whose runs had their own cutoff and k-meshes, with no correction. The electrons' responses are plain r²SCAN's. The spectrum is of independent electrons on a finer mesh, with the empty bands raised by HSE06's shift. Tauc's line is fitted where α is 30,000 to 200,000 per cm, and no gap is given where it ends well below the cells' lowest transitions. The index is at 633 nm, from ε∞ in a finite field, with that spectrum's dispersion.", "check_against_measurements": {"summary": "Against measurements on dense films and bulk glasses of oxides and oxynitrides, this method's mean error, and its root-mean-square error in a change, were: density 1% low and 5% (45 cases); Young's modulus 18% low and 21% (29 cases); index 1% high and 3% (34 cases); dielectric constant κ 3% low and 37% (76 cases); Tauc gap 13% low and 23% (31 cases, and 1 with no value). Over amorphous materials of all sorts, they were 1% high and 2% for 50 bond lengths, and 1% high and 13% for 53 coordination numbers. No formation energy or thermal conductivity was compared.", "properties": {"density": {"bar": "met", "least_change_taken_as_resolved": "12%"}, "Young's modulus": {"bar": "missed, with an error in a change of 21% (23% among films), against a bar of 11% and 64% for predicting no change", "least_change_taken_as_resolved": "26%"}, "refractive index": {"bar": "missed, with an error in a change of 4.1% among films, against a bar of 3.5% and 19% for predicting no change", "least_change_taken_as_resolved": "7%"}, "dielectric constant κ": {"bar": "missed, with an error in a change of 37% (45% among films), against a bar of 15% and 90% for predicting no change", "least_change_taken_as_resolved": "57%"}, "Tauc gap": {"bar": "missed, with an error in a change of 23%, against a bar of 9% and 39% for predicting no change", "least_change_taken_as_resolved": "26%"}, "mean bond length": {"bar": "missed, with an error in a change of 2.7% among films, against a bar of 2% and 22% for predicting no change", "least_change_taken_as_resolved": "4%"}, "mean coordination number": {"bar": "missed, with an error in a change of 13% (15% among films), against a bar of 10% and 69% for predicting no change", "least_change_taken_as_resolved": "17%"}}}, "known_limit": "In the comparison with measurements, five of nine films with much La or Zr had a calculated κ of 1.6 to 1.8 times the measured one, though two of LaLuO₃ had a third too little. So a rise in κ that comes from adding either may not be real.", "atoms_in_the_cell": {"La": 2, "O": 65, "Zr": 31}, "density_g_per_cm3": 5.592, "youngs_modulus_gpa": 139.186, "mean_coordination": 6.697, "mean_bond_length_angstrom": 2.174, "formation_energy_ev_per_atom": -3.678, "bulk_modulus_gpa": 144.503, "shear_modulus_gpa": 51.956, "failures": [], "structure_from_the_learned_potential": {"cubic_cell_side_angstrom": 10.735, "positions_angstrom": {"La": [[8.296, 3.462, 8.007], [9.725, 0.522, 5.838]], "O": [[4.283, 10.006, 7.269], [10.47, 7.802, 2.349], [3.692, 7.4, 7.407], [7.823, 9.511, 10.431], [4.883, 3.725, 0.208], [3.013, 9.055, 1.994], [10.27, 4.66, 7.12], [1.609, 9.41, 7.651], [5.579, 2.586, 2.772], [3.3, 5.023, 8.606], [4.648, 1.242, 0.486], [1.254, 6.504, 8.095], [9.425, 5.987, 0.717], [1.069, 3.812, 5.244], [2.215, 8.65, 10.18], [7.944, 7.644, 3.104], [0.578, 9.202, 4.69], [3.617, 1.097, 5.295], [1.965, 0.509, 9.515], [8.552, 6.253, 5.311], [7.645, 1.034, 7.274], [5.753, 9.276, 2.219], [5.882, 10.001, 5.188], [1.89, 2.749, 8.175], [10.683, 2.483, 1.066], [1.298, 0.736, 5.981], [9.622, 9.673, 8.048], [5.829, 4.088, 8.287], [7.387, 1.816, 9.805], [2.805, 0.949, 2.363], [2.629, 5.921, 5.694], [8.412, 9.087, 5.253], [3.684, 3.733, 6.578], [0.252, 0.795, 3.566], [4.449, 1.551, 8.078], [2.534, 6.718, 2.685], [10.335, 8.093, 10.386], [8.785, 2.933, 5.498], [10.045, 0.47, 10.273], [5.645, 4.703, 5.16], [6.917, 9.293, 7.928], [5.768, 5.868, 2.299], [0.413, 6.409, 4.76], [0.92, 10.064, 1.039], [9.931, 1.795, 8.194], [5.238, 7.492, 4.205], [2.426, 2.921, 10.698], [1.48, 6.224, 10.672], [6.31, 6.959, 6.431], [0.009, 4.572, 2.985], [10.109, 4.047, 9.839], [3.197, 3.773, 3.302], [8.765, 9.893, 2.134], [7.994, 0.705, 4.108], [2.98, 8.93, 5.105], [8.159, 4.472, 3.383], [8.619, 6.581, 8.599], [7.427, 4.2, 0.478], [7.004, 7.252, 0.377], [8.24, 2.166, 1.926], [4.622, 9.452, 10.215], [10.244, 7.797, 6.522], [6.067, 2.178, 5.462], [5.391, 6.618, 9.116], [4.106, 6.754, 0.496]], "Zr": [[9.396, 4.107, 1.457], [5.886, 5.571, 0.266], [1.404, 7.815, 1.266], [10.191, 0.583, 1.775], [4.95, 5.447, 7.134], [3.872, 3.145, 9.101], [1.839, 5.249, 3.819], [0.485, 2.261, 9.767], [4.752, 8.473, 5.992], [7.174, 9.632, 3.572], [3.099, 6.936, 9.397], [2.653, 0.502, 7.435], [5.788, 0.61, 6.713], [8.346, 7.841, 7.066], [10.388, 6.071, 9.529], [9.841, 4.584, 4.993], [4.526, 7.677, 2.319], [6.535, 2.353, 0.74], [3.545, 2.646, 1.615], [6.759, 6.072, 4.177], [7.391, 2.565, 3.904], [1.627, 4.54, 7.051], [4.299, 2.962, 4.876], [6.185, 8.5, 9.667], [8.355, 0.167, 9.022], [2.036, 10.704, 4.218], [3.172, 10.433, 0.506], [8.743, 8.052, 1.069], [0.515, 9.655, 9.411], [9.81, 7.871, 4.301], [1.532, 7.795, 6.261]]}}, "structure_relaxed_by_dft": {"cubic_cell_side_angstrom": 10.717, "positions_angstrom": {"La": [[8.288, 3.431, 7.98], [9.694, 0.471, 5.823]], "O": [[4.234, 10.022, 7.211], [10.49, 7.725, 2.355], [3.654, 7.423, 7.368], [7.795, 9.507, 10.481], [4.852, 3.734, 0.207], [3.004, 9.09, 2.002], [10.275, 4.614, 7.087], [1.57, 9.415, 7.614], [5.572, 2.589, 2.793], [3.279, 5.045, 8.592], [4.66, 1.254, 0.525], [1.246, 6.503, 8.065], [9.458, 5.942, 0.712], [1.107, 3.791, 5.211], [2.201, 8.666, 10.156], [7.972, 7.546, 3.07], [0.594, 9.183, 4.673], [3.621, 1.138, 5.289], [1.917, 0.514, 9.497], [8.551, 6.199, 5.325], [7.612, 0.996, 7.267], [5.777, 9.237, 2.057], [5.853, 10.063, 5.182], [1.878, 2.739, 8.145], [10.662, 2.463, 1.068], [1.293, 0.737, 5.936], [9.542, 9.587, 8.065], [5.838, 4.096, 8.28], [7.387, 1.836, 9.786], [2.787, 0.975, 2.365], [2.662, 5.898, 5.657], [8.35, 9.012, 5.255], [3.701, 3.711, 6.622], [0.245, 0.775, 3.543], [4.425, 1.548, 8.096], [2.558, 6.718, 2.672], [10.327, 8.051, 10.361], [8.802, 2.873, 5.47], [9.995, 0.451, 10.273], [5.566, 4.769, 5.141], [6.846, 9.226, 7.989], [5.695, 5.882, 2.332], [0.425, 6.386, 4.775], [0.885, 10.032, 1.047], [9.914, 1.724, 8.173], [5.516, 7.713, 4.165], [2.416, 2.895, 10.669], [1.535, 6.224, 10.656], [6.3, 6.954, 6.44], [0.012, 4.551, 2.981], [10.076, 4.011, 9.8], [3.203, 3.801, 3.282], [8.765, 9.792, 2.219], [7.932, 0.637, 4.096], [3.028, 8.868, 5.008], [8.145, 4.433, 3.381], [8.651, 6.5, 8.553], [7.391, 4.199, 0.541], [7.076, 7.158, 0.33], [8.227, 2.101, 1.917], [4.556, 9.56, 10.085], [10.231, 7.796, 6.492], [6.07, 2.259, 5.487], [5.341, 6.622, 9.106], [4.175, 6.938, 0.492]], "Zr": [[9.373, 4.083, 1.462], [5.857, 5.576, 0.303], [1.419, 7.829, 1.265], [10.106, 0.568, 1.784], [4.944, 5.465, 7.14], [3.863, 3.168, 9.069], [1.825, 5.241, 3.788], [0.473, 2.241, 9.758], [4.775, 8.49, 5.999], [7.083, 9.516, 3.568], [3.105, 6.968, 9.368], [2.613, 0.531, 7.417], [5.733, 0.671, 6.698], [8.335, 7.833, 7.092], [10.397, 6.032, 9.51], [9.841, 4.552, 4.985], [4.481, 7.694, 2.388], [6.51, 2.338, 0.746], [3.532, 2.668, 1.615], [6.791, 6.057, 4.175], [7.388, 2.503, 3.901], [1.645, 4.525, 7.02], [4.294, 3.008, 4.866], [6.129, 8.513, 9.763], [8.306, 0.152, 9.029], [2.049, 10.69, 4.174], [3.144, 10.455, 0.487], [8.755, 7.998, 1.081], [0.489, 9.628, 9.391], [9.802, 7.853, 4.298], [1.546, 7.785, 6.238]]}}, "run_times": ["melt and quench on the learned potential PET-MAD-S 1.6 (with VASP's single points, to correct its pressure), 6 runs (98 to 103 atoms): 3,419 to 12,650 s each on 4 vCPUs (AMD EPYC, Intel Xeon).", "r²SCAN+rVV10 relaxation in VASP, 6 runs (98 to 103 atoms): 383 to 1,235 s each on 16 vCPUs (AMD EPYC, Intel Xeon).", "r²SCAN response to a field in VASP, 4 runs (100 to 103 atoms): 2,494 to 3,835 s each on 16 vCPUs (AMD EPYC, Intel Xeon).", "r²SCAN+rVV10 force constants in VASP, 4 runs (100 to 103 atoms): 770 to 981 s each on 16 vCPUs (AMD EPYC).", "r²SCAN+rVV10 elastic constants in VASP, 6 runs (98 to 103 atoms): 1,202 to 2,213 s each on 16 vCPUs (AMD EPYC, Intel Xeon).", "HSE06 levels in VASP, 4 runs (100 to 103 atoms): 290 to 616 s each on 16 vCPUs (AMD EPYC).", "r²SCAN optical spectrum in VASP, 4 runs (100 to 103 atoms): 798 to 991 s each on 16 vCPUs (AMD EPYC)."]}